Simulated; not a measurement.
{"formula": "CsBr2F", "space_group": "P4/mmm", "property": "orbital make-up of the electronic states", "method": {"name": "r²SCAN+rVV10, with Löwdin's projections of the states", "program": "our DFT code", "known_error": "In our tests on 61 crystals, our DFT code and VASP agreed within 0.05 eV on a centre and 1 point on a share nine times in ten, but another choice of orbitals often changes a share by 10 to 60% of itself, and typically moves a centre by 0.1 eV, or by 0.3 for an early metal's d and 0.7 for a metal's p."}, "notes": ["Our DFT code projects the states on free atoms' orbitals, made orthogonal by Löwdin's method, and our own script averages over energy, so counts and shares are approximate.", "A shell's centre is the mean energy of the middle 80% of its filled states, over all its element's atoms, and its marks are the means around their 10% and 90% points. Its count includes its share of the bonds, so a formally empty shell has one too.", "What a shell has below the lowest energy that is counted, as in the 2s bands of N, O and F, is left out, so its count can be short.", "Energies are from the valence-band top, and states are counted down to −12 eV, or −17 for Cs 5p. A shell may have gaps between its marks, so its centre is a mean and needn't be a level. Weight in a distant band can pull a mark far out, and the centre too.", "The shares of the highest filled and the lowest empty state are means over any states that are degenerate with them. Those within 0.3 eV can differ, since a flatter band nearby can outweigh that state.", "The rest of the states lies in shells that aren't named, such as most elements' outer s, or in no orbital, as between the atoms. Most metals' empty p shells aren't projected on, so their neighbours' counts and shares take in part of that weight.", "The empty d shell of Cs isn't projected on, so the other atoms' shares take in part of that weight.", "These states are calculated without spin–orbit coupling, which would split Br 4p and Cs 5p.", "The remaining notes are on the crystal's structure and ground state.", "The gap of a halide in r²SCAN+rVV10 is typically 25 to 35% too narrow, by our tests."], "structure": {"cell": {"a": 4.199, "c": 7.296}, "sites": [["Cs", "1a", 0, 0, 0], ["Br", "2h", 0.5, 0.5, 0.3378], ["F", "1c", 0.5, 0.5, 0]], "relaxed_in": "r²SCAN+rVV10", "starting_structure": "a calculated one from the Materials Project"}, "values": {"filled_shells": {"Cs 5p": {"electrons_per_atom": 6.0, "centre_eV": -6.45, "lower_mark_eV": -6.8, "upper_mark_eV": -5.6}, "Br 4p": {"electrons_per_atom": 5.0, "centre_eV": -1.89, "lower_mark_eV": -4.4, "upper_mark_eV": -0.3}, "F 2p": {"electrons_per_atom": 5.7, "centre_eV": -2.16, "lower_mark_eV": -4.0, "upper_mark_eV": -1.3}}, "shares_within_0.3_eV_of_the_valence_band_top_percent": {"Br 4p": 95, "F 2p": 4}, "shares_within_0.3_eV_of_the_conduction_band_bottom_percent": {"Br 4p": 89, "F 2p": 1, "the rest": 10}, "shares_of_the_highest_filled_state_percent": {"Br 4p": 94, "F 2p": 6}, "shares_of_the_lowest_empty_state_percent": {"Br 4p": 83, "the rest": 17}}, "ground_state": {"method": "r²SCAN+rVV10", "program": "our DFT code", "energy_above_hull_meV_per_atom": 11, "magnetic_order": "none"}, "notes_on_the_results": {"notes": ["The highest energy at which Cs 5p holds most of the states is −5.92 eV, and the next band begins 0.65 eV above that."]}, "run_times": {"this_property": ["Our DFT code, r²SCAN+rVV10 single point with density of states (4 atoms, 144 k-points, 1,352-point k-mesh for the density of states): 10 s on 4 vCPUs (AMD EPYC)."]}}